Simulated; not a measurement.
{"formula": "Ba9Bi3N2", "space_group": "P-3m1", "property": "orbital make-up of the electronic states", "method": {"name": "r²SCAN+rVV10, with Löwdin's projections of the states", "program": "our DFT code", "known_error": "In our tests on 61 crystals, our DFT code and VASP agreed within 0.05 eV on a centre and 1 point on a share nine times in ten, but another choice of orbitals often changes a share by 10 to 60% of itself, and typically moves a centre by 0.1 eV, or by 0.3 for an early metal's d and 0.7 for a metal's p."}, "notes": ["Our DFT code projects the states on free atoms' orbitals, made orthogonal by Löwdin's method, and our own script averages over energy, so counts and shares are approximate.", "A shell's centre is the mean energy of the middle 80% of its filled states, over all its element's atoms, and its marks are the means around their 10% and 90% points. Its count includes its share of the bonds, so a formally empty shell has one too.", "What a shell has below the lowest energy that is counted, as in the 2s bands of N, O and F, is left out, so its count can be short.", "Energies are from the Fermi level, and states are counted down to −12 eV, or −17 for Ba 5p and Bi 6s. A shell may have gaps between its marks, so its centre is a mean and needn't be a level. Weight in a distant band can pull a mark far out, and the centre too.", "Densities of states are of both spins, and are converged to about 5%, except beside narrow peaks and in dips. Those at the Fermi level are averaged over about 0.1 eV, so beside a steep edge they take in its tail.", "The rest of the states lies in shells that aren't named, such as most elements' outer s, or in no orbital, as between the atoms. Most metals' empty p shells aren't projected on, so their neighbours' counts and shares take in part of that weight.", "The empty d shell of Ba is projected on for the shares, and not for the counts.", "The d shell of Ba is wide enough to take in part of the neighbours' states, so its weight at the Fermi level can be too high.", "These states are calculated without spin–orbit coupling, which would split Ba 5p and Bi 6p.", "The remaining notes are on the crystal's structure and ground state.", "r²SCAN+rVV10 can give a metal moments that are too large, or that the real one lacks, and can choose the wrong order."], "structure": {"cell": {"a": 7.779, "c": 9.558}, "sites": [["Ba", "3e", 0.5, 0, 0], ["Ba", "6i", 0.1722, 0.8278, 0.3241], ["Bi", "1a", 0, 0, 0], ["Bi", "2d", "1/3", "2/3", 0.6662], ["N", "2d", "1/3", "2/3", 0.181]], "relaxed_in": "r²SCAN+rVV10", "starting_structure": "a calculated one from the Alexandria database"}, "values": {"filled_shells": {"Ba 5p": {"electrons_per_atom": 6.0, "centre_eV": -14.7, "lower_mark_eV": -15.4, "upper_mark_eV": -13.9}, "Bi 6s": {"electrons_per_atom": 1.8, "centre_eV": -10.93, "lower_mark_eV": -11.0, "upper_mark_eV": -10.9}, "Bi 6p": {"electrons_per_atom": 4.7, "centre_eV": -2.48, "lower_mark_eV": -3.1, "upper_mark_eV": -2.1}, "N 2p": {"electrons_per_atom": 4.7, "centre_eV": -2.68, "lower_mark_eV": -3.3, "upper_mark_eV": -2.2}}, "states_at_the_fermi_level_per_eV_per_atom": 0.52, "mean_states_per_eV_per_atom_in_ranges_from_the_fermi_level": {"−1.5 to 0 eV": 0.14, "−0.3 to 0 eV": 0.36, "0 to 0.3 eV": 0.75, "0 to 1.5 eV": 1.16}, "shares_at_the_fermi_level_percent": {"Ba 5d": 89, "Bi 6p": 3, "Bi 6s": 1, "the rest": 7}, "states_at_the_fermi_level_per_eV_per_atom_of_its_element": {"Ba 5d": 0.72, "Bi 6s": 0.015, "Bi 6p": 0.07, "N 2p": 0.014}}, "ground_state": {"method": "r²SCAN+rVV10", "program": "our DFT code", "energy_above_hull_meV_per_atom": 57, "magnetic_order": "ferromagnetic"}, "notes_on_the_results": {"notes": ["Within 1.5 eV of the Fermi level the density of states, per eV and atom and averaged over about 0.1 eV, is highest (1.66) at the upper end of that range. Unaveraged, it is under 0.002, as in a gap or a very light band, from about −1.54 to −1.19 eV."]}, "run_times": {"this_property": ["Our DFT code, r²SCAN+rVV10 single point with density of states, 4 runs (14 atoms, 700-point k-mesh for the density of states, spin-polarised): from 94 s (144 k-points) to 2.1 min (384 k-points) on 16 vCPUs (AMD EPYC), summing to 7.4 min.", "Of these, the runs added for the analysis of the shells (methods run: r²SCAN+rVV10) used 64 vCPU-minutes.", "Of these, the runs added for the analysis of the Fermi level (methods run: r²SCAN+rVV10) used 54 vCPU-minutes.", "A calculation may also rest on runs that weren't added for it."]}}